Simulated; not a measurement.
{"formula": "GaSiTe3", "space_group": "P-31m", "property": "lattice thermal conductivity", "of": {"temperature_K": 300}, "method": {"name": "the phonons' Boltzmann equation with three-phonon, four-phonon and isotope scattering, and wave-like tunnelling between branches, on forces from r²SCAN+rVV10", "program": "The DFT code, phono3py 4.13 and FourPhonon 1.3, with our own scripts for the force constants", "known_error": "In our test of r²SCAN+rVV10 near 300 K on 14 crystals of layers or chains, and none of molecules, it was typically a factor of 1.4 from the measured value, and mostly too high."}, "notes": ["The crystal is taken as perfectly ordered, and any mixing of its elements on one kind of site, as in a solid solution, would usually lower the conductivity, and greatly if their masses differ widely.", "The conductivity is a mean over directions, for the perfect lattice as it is at 0 K, whether or not that survives to this temperature.", "The force constants were fitted to the forces in 96 randomly displaced supercells, with Born charges found by perturbation theory with r²SCAN.", "Across weak bonds the value is the least sure: in three layered crystals, other random supercells moved it by 11 to 24%, and the ratio of the best direction to the worst by up to 37%.", "The strongest bonds set the cubic forces' share, which says little of a loosely held atom.", "The carriers' medians are weighted by the heat that each mode carries, and that of the free path needn't be the product of the other two. These medians follow whichever modes still carry the heat, so more scattering can raise them.", "The carriers' speed along a direction is only its part that way, and the figures that name no direction are of the mean.", "Branches are counted from the lowest at each wavevector.", "The phonons' mesh has 1,089 wavevectors, and a listed mode's share of the heat is that of all its equivalent wavevectors together. The modes nearest Γ also stand for the longer waves that the mesh misses, so their shares, and those of the lowest frequencies, depend on the mesh.", "Tunnelling between branches is in the conductivity, and is left out of the shares of the heat and of the medians.", "Wavevectors q are in the reciprocal axes of the conventional cell.", "The values leave out spin–orbit coupling.", "The remaining notes are on the crystal's structure and ground state.", "The ground state's two gaps alone don't show whether spin–orbit coupling has inverted the bands.", "With spin–orbit coupling a gap in r²SCAN+rVV10 is usually too narrow, unless the bands are inverted, so it needn't be nearer the real one than the gap without."], "caution": "Some of these results are doubtful; see the notes after them.", "structure": {"cell": {"a": 6.887, "c": 7.111}, "sites": [["Ga", "2c", "1/3", "2/3", 0], ["Si", "2e", 0, 0, 0.1615], ["Te", "6k", 0.3515, 0, 0.2524]], "relaxed_in": "r²SCAN+rVV10", "starting_structure": "a calculated one from the Alexandria database"}, "values": {"conductivity_W_per_m_K": 1.3, "conductivity_by_axis_W_per_m_K": {"a": 1.5, "b": 1.5, "c": 0.73}, "isotopically_pure_conductivity_W_per_m_K": 1.3, "conductivity_in_100_nm_grains_W_per_m_K": 0.94, "conductivity_by_axis_within_one_100_nm_grain_W_per_m_K": {"a": 1.2, "b": 1.2, "c": 0.39}, "frequency_below_which_heat_is_carried_in_100_nm_grains_cm-1": {"50%": 36, "90%": 86}, "percent_of_heat_by_the_lowest_three_branches_in_100_nm_grains": 68, "lattice_thermal_diffusivity_mm2_per_s": 0.94, "isochoric_heat_capacity_MJ_per_m3_K": 1.33, "heat_carriers": {"median_free_path_nm": 24, "median_speed_km_per_s": 1.9, "median_lifetime_ps": 11, "percent_of_heat_capacity_that_carries_half_the_heat": 0.81}, "heat_carriers_along_the_best_direction": {"median_speed_km_per_s": 1.7, "median_lifetime_ps": 6.7, "percent_of_heat_capacity_that_carries_half_the_heat": 0.59}, "heat_carriers_along_the_worst_direction": {"median_speed_km_per_s": 1.5, "median_lifetime_ps": 60, "percent_of_heat_capacity_that_carries_half_the_heat": 0.06}, "frequency_below_which_heat_is_carried_cm-1": {"50%": 26, "90%": 71}, "percent_of_heat_by_frequency_cm-1": {"0 to 10": 3, "10 to 20": 22, "20 to 30": 29, "30 to 40": 15, "40 to 50": 7, "50 to 60": 8, "60 to 70": 5, "70 to 80": 3, "80 to 90": 2, "90 to 100": 2, "over 100": 4}, "percent_of_heat_by_branch": {"1": 22, "2": 23, "3": 32, "4": 7, "5": 3, "6": 3, "7 to 30": 11}, "modes_that_carry_the_most_heat": [{"branch": 3, "at": "q = (1/11, 0, 1/9)", "equivalent_wavevectors": 12, "frequency_cm-1": 22, "speed_km_per_s": 3.7, "lifetime_ps": 23, "percent_of_heat": 6.9}, {"branch": 1, "at": "q = (1/11, 0, 1/9)", "equivalent_wavevectors": 12, "frequency_cm-1": 12, "speed_km_per_s": 1.8, "lifetime_ps": 78, "percent_of_heat": 5.4}, {"branch": 3, "at": "q = (1/11, 0, 0)", "equivalent_wavevectors": 6, "frequency_cm-1": 21, "speed_km_per_s": 4.0, "lifetime_ps": 25, "percent_of_heat": 4.8}, {"branch": 3, "at": "q = (0, 0, 1/9)", "equivalent_wavevectors": 2, "frequency_cm-1": 12, "speed_km_per_s": 2.2, "lifetime_ps": 190, "percent_of_heat": 4.4}, {"branch": 2, "at": "q = (1/11, 0, 1/9)", "equivalent_wavevectors": 12, "frequency_cm-1": 13, "speed_km_per_s": 2.0, "lifetime_ps": 32, "percent_of_heat": 3.0}, {"branch": 2, "at": "q = (1/11, 0, 0)", "equivalent_wavevectors": 6, "frequency_cm-1": 11, "speed_km_per_s": 2.2, "lifetime_ps": 36, "percent_of_heat": 2.2}, {"branch": 3, "at": "q = (1/11, 0, 2/9)", "equivalent_wavevectors": 12, "frequency_cm-1": 25, "speed_km_per_s": 2.4, "lifetime_ps": 19, "percent_of_heat": 1.9}, {"branch": 1, "at": "q = (1/11, 0, 0)", "equivalent_wavevectors": 6, "frequency_cm-1": 6, "speed_km_per_s": 1.2, "lifetime_ps": 80, "percent_of_heat": 1.6}], "heat_capacity_weighted_anharmonic_linewidth_percent_of_frequency": 4.9, "cubic_forces_at_classical_thermal_displacements_percent_of_harmonic": 19, "four_phonon_percent_of_heat_carrying_phonons_scattering": 7, "tunnelling_percent_of_conductivity": 11}, "ground_state": {"method": "r²SCAN+rVV10", "program": "dft", "energy_above_hull_meV_per_atom": 51, "magnetic_order": "none"}, "notes_on_the_results": {"notes": ["The conductivity would be 6% higher without four-phonon scattering, and unchanged in the relaxation-time approximation.", "Our own correction for the longest sound waves, which phono3py's mesh samples poorly, gives 11% of the conductivity.", "The grains' walls are taken to scatter every phonon. The conductivity in grains includes 0.14 W/(m K) of tunnelling, which was calculated again with the walls' scattering added to the modes' widths. The values by axis within one grain include tunnelling.", "Tunnelling isn't calculated again for the mean values without four-phonon scattering and with one isotope of each element, but is held at 0.14 W/(m K).", "By the fitted force constants, the lowest optical mode at Γ is 52 cm⁻¹, with 60% of its kinetic energy on Te and 40% on Ga; and the lowest mode of the waves that double the cell, at A, is 18 cm⁻¹, moving the atoms mostly perpendicular to c, with 77% of its kinetic energy on Te and 17% on Ga. Under 40 cm⁻¹ the fit can be off by tens of cm⁻¹, and can hide a weak instability. A mode can be low because its atoms are heavy, so these shares needn't show which atom is held most loosely.", "At 300 K its phonons are strongly damped. Heat then also shifts their frequencies, which is left out, and can change the value by a third or more.", "A separate calculation of its harmonic spectrum, by frozen waves, found no imaginary mode at its own wavevectors.", "The remaining notes are on the crystal's structure and ground state.", "In r²SCAN+rVV10, a gap as narrow as this crystal's is often half the real one, or less."]}, "run_times": {"this_property": ["Drawing of randomly displaced supercells: 1 s on 4 vCPUs (Intel Xeon).", "r²SCAN+rVV10 single point, 100 runs: from 9 s (30 atoms, 24 k-points) to 1.9 min (50 atoms, 36 k-points) on 16 vCPUs, summing to 62 min.", "r²SCAN DFPT permittivity and Born charges with their ground state (10 atoms, 150 k-points, 648-point k-mesh for the density and further k-points of its own for the field's response): 3.4 min on 16 vCPUs (AMD EPYC).", "phono3py and FourPhonon, phonon Boltzmann transport with three-phonon scattering and randomly sampled four-phonon processes, after a fit of force constants to given forces (10 atoms, 1,089 three-phonon q-points): 5.8 min on 16 vCPUs (AMD EPYC).", "Together these used 19 vCPU-hours."]}}